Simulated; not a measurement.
{"fragment": "Si", "formula": "Si", "face": "Al₃Ta(110)", "about": "Part of a survey of atoms and small clusters of C, B, Si and P, some with N or O, which a precursor or co-reactant might leave in the thermal atomic layer deposition of Al3Ta on itself. The slab was cut from the crystal at rev-vdW-DF2's lattice (a = 3.846, c = 8.550 Å), and is 8.1 Å thick, with its lowest 57% of atoms held and Al outermost. In rev-vdW-DF2 it had the lowest surface energy of 23 endings of 9 low-index faces that aren't polar, each in its smallest cell, at chemical potentials midway between those of the film's equilibria with its two neighbouring solids. In rev-vdW-DF2's tests of this slab with Cl, CO and an adatom, a finer k-mesh than the energies' moved an energy of adsorption by up to 0.01 eV (0.7%), a wider cell (where the site was the same) by 0.01 eV (0.6%), and more held layers by 0.04 eV (2.3%), where the percentages are of those energies' mean size.", "method": "Plane-wave PAW DFT. rev-vdW-DF2 made the structures and vibrations, from starts that learned potentials proposed, and r²SCAN+rVV10, optB88-vdW and RPBE are single points on those structures. optB88-vdW is close kin to rev-vdW-DF2, so their agreement shows little, and RPBE has no dispersion, so it binds large fragments too weakly. A star marks what is adsorbed. Each fragment is alone in its cell on a clean face, where a film that grows is crowded and rough. Energies are electronic, with no zero-point energy unless they say so. The slab is Al66Ta18, with its lowest 48 atoms held, in a cell of 1.40 nm² by 22.5 Å, with a dipole correction. Its k-mesh is 2×2 shifted for structures and 3×3 for energies, which are extrapolated from a Gaussian smearing of 0.2 eV. Each energy had a search for lower electronic states. rev-vdW-DF2's also tested for a magnet, and the other methods have spin only where it found one. Free molecules and solids were relaxed in rev-vdW-DF2 too, in cells and meshes of their own, and each method has one cutoff for them and the slab. Atoms count as bonded within 1.22 times the sum of their covalent radii plus 0.1 Å, and hollows of different stacking aren't told apart. Wavenumbers are with the slab held still, so by the reduced mass the stretch of a bond to one of its atoms is too low, by up to about half where that atom is much the lighter.", "search": "The learned potential PET-MAD relaxed 32 starts, which were made by docking it at random sites. Another learned potential relaxed 48 more starts. DFT relaxed 3 of the proposed structures.", "known_errors": ["Against 9 binding energies of H, O and small molecules on Ru, Rh and Ir, derived from measurements, the mean absolute error was 0.33 eV (29% of the mean size) in rev-vdW-DF2, 0.49 (43%) in r²SCAN+rVV10, 0.33 (29%) in optB88-vdW and 0.29 (25%) in RPBE. In rev-vdW-DF2, all of them were too strong. RPBE's error is mostly that of NH₃ and two alkanes, which it binds too weakly or not at all. In rev-vdW-DF2, 7 differences between them of over 0.2 eV (0.61 on average) were 25% off, and 100% had the right sign. So rev-vdW-DF2 missed our pass mark (0.2 eV and 25%, with differences under 50% off and 85% right in sign). Trends between faces are barely tested. No measured case had a halogen, a precursor or a large ligand, or was on Mo or a compound.", "No measured case had B, Si, P, a bare cluster or a C–C scission, and the error in an energy of formation grows with each atom.", "A random 75 early fragments were searched again, about three times as hard and from another seed. In rev-vdW-DF2 that found a state over 0.1 eV lower (3% of a mean formation energy) in 6 of them, by at most 0.8 eV. The larger ones among them had had about 50 to 65 starts on PET-MAD, where later ones have 112."], "formation_energy_eV": {"reaction": "SiH4(g) → Si* + 2 H2(g)", "rev-vdW-DF2": 0.38, "r²SCAN+rVV10": 0.48, "optB88-vdW": 0.5, "RPBE": 0.52, "range": "0.14 eV, 30% of their mean size (0.12 eV without RPBE)", "signs": "agree"}, "in_rev-vdW-DF2": {"bonded": "Si to 5 Al", "bonds_to_the_slab_Å": {"Si1–Al(s)": [2.46, 2.75, 2.75, 2.75, 2.75]}, "bader_charge_e": -1.19, "work_function_eV": {"clean": 4.01, "with_it": 4.06}, "largest_move_of_a_slab_atom_Å": 0.33, "wavenumbers_cm-1": "60 196 265", "poses_and_their_eV_above_it_on_the_structures_mesh": [["Si to 5 Al", 0.0], ["Si to 2 Al and 1 Ta", 0.31]], "structure_Å": "Si1 0.00 0.00 1.08; Al(s) 0.00 0.00 -1.38; Al(s) -1.36 -2.16 0.05; Al(s) 1.36 2.16 0.05; Al(s) 1.36 -2.16 0.04; Al(s) -1.36 2.16 0.04"}, "run_times": ["a search for a fragment's poses with the learned potential PET-MAD (85 atoms): 57 s on 16 vCPUs (AMD EPYC).", "relaxations with a learned potential, and not DFT (85 atoms): 5 s on one shared H100.", "rev-vdW-DF2 relaxation of a slab, 4 runs (84 to 85 atoms): 35 to 183 s each on 16 vCPUs (AMD EPYC, Intel Xeon).", "rev-vdW-DF2 single point on a slab, with a search for lower electronic states, 3 runs (84 to 85 atoms): 15 to 248 s each on 16 vCPUs (AMD EPYC).", "r²SCAN+rVV10 single point on a slab, with a search for lower electronic states, 2 runs (84 to 85 atoms): 89 to 235 s each on 16 vCPUs (AMD EPYC, Intel Xeon).", "optB88-vdW single point on a slab, with a search for lower electronic states, 2 runs (84 to 85 atoms): 35 to 43 s each on 16 vCPUs (AMD EPYC).", "RPBE single point on a slab, with a search for lower electronic states, 2 runs (84 to 85 atoms): 25 to 78 s each on 16 vCPUs (AMD EPYC, Intel Xeon).", "rev-vdW-DF2 force constants of an adsorbate by finite differences in the DFT code (85 atoms): 228 s on 16 vCPUs (Intel Xeon)."]}